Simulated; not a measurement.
{"series": "Core levels after a step on several surfaces: Ru(EtCp)₂ dissociates at a C–H bond of an ethyl's CH₃", "what_changes": "the surface", "about": "These values are gathered from the members' own records, and the series may have further members that aren't given here. A pair of members is compared in the methods that have both. The methods disagree on it if two put it in opposite orders, each by more than any stated margin, and it's otherwise too close to tell if one is within that margin. Signs are counted likewise. A percentage is null where the mean size is within the margin. Agreement between methods doesn't show that they're right.", "quantities": [{"quantity": "Ru 3d5/2 binding energy from the Fermi level, in eV", "methods_and_checks": ["Plane-wave PAW DFT in VASP 6.6.1, as the difference of total energies with and without a core hole, corrected on a surface for the hole's periodic images. Each functional takes the same structure, which r²SCAN+rVV10 in our DFT code relaxed, mostly from a learned potential's proposal. Each element's binding energies are tied to one measured line, so the functionals' agreement on their size shows little, and it's their changes between members that test them. The runs have a frozen core, and on our test molecules r²SCAN's 2p shifts of Al, Si, P and S were on average 6 to 7% larger than all-electron PySCF's, by up to 0.6 eV, and some metals' were off by as large a share or more. A small shift whose initial- and final-state parts nearly cancel can be off by a larger one. A member with unlike atoms of an element gives the sort that its note names. Unless the quantity names an element, that atom can be of another element from one member to the next, as the one that binds comes first. Outside metals each face has its own zero, its vacuum level, so a change of binding energy between faces includes that of their potentials, and spectra wouldn't show it as it stands. Members can differ in their site and coverage, and their own records have the known errors."], "members": [{"member": "Ir(111), with a quarter layer of O in fcc hollows (2×2)", "note": "3d5/2 of Ru in C14H17Ru, bonded to 10 C; its sort is unchecked against measurements", "r²SCAN": 279.8, "RPBE": 279.86, "PBEsol": 279.83}, {"member": "Ru(0001), with a quarter layer of O in hcp hollows (2×2)", "note": "3d5/2 of Ru in C14H17Ru, bonded to 10 C; its sort is unchecked against measurements", "r²SCAN": 280.15, "RPBE": 280.12, "PBEsol": 280.03}, {"member": "bare Ir(111)", "note": "3d5/2 of Ru in C14H17Ru, bonded to 10 C; its own record has a doubt; its sort is unchecked against measurements", "r²SCAN": 280.17, "RPBE": 280.13, "PBEsol": 280.05}, {"member": "bare Ru(0001)", "note": "3d5/2 of Ru in C14H17Ru, bonded to 10 C; its own record has a doubt; its sort is unchecked against measurements", "r²SCAN": 280.44, "RPBE": 280.32, "PBEsol": 280.25}], "agreement": {"margin": 0.1, "all methods": {"on_each_member's_sign": {"agree": 4, "disagree": 0}, "on_each_pair's_order": {"agree": 5, "disagree": 0, "too_close_to_tell": 1}}, "RPBE against r²SCAN": {"on_each_member's_sign": {"agree": 4, "disagree": 0}, "on_each_pair's_order": {"agree": 5, "disagree": 0, "too_close_to_tell": 1}, "mean_difference": -0.0325, "mean_absolute_difference_as_percent_of_the_mean_size": 0.0, "mean_absolute_difference_in_changes_between_members_as_percent_of_their_mean_size": 28.4}, "PBEsol against r²SCAN": {"on_each_member's_sign": {"agree": 4, "disagree": 0}, "on_each_pair's_order": {"agree": 5, "disagree": 0, "too_close_to_tell": 1}, "mean_difference": -0.1, "mean_absolute_difference_as_percent_of_the_mean_size": 0.0, "mean_absolute_difference_in_changes_between_members_as_percent_of_their_mean_size": 34.0}}}, {"quantity": "C 1s binding energy from the Fermi level, in eV", "methods_and_checks": ["Plane-wave PAW DFT in VASP 6.6.1, as the difference of total energies with and without a core hole, corrected on a surface for the hole's periodic images. Each functional takes the same structure, which r²SCAN+rVV10 in our DFT code relaxed, mostly from a learned potential's proposal. Each element's binding energies are tied to one measured line, so the functionals' agreement on their size shows little, and it's their changes between members that test them. The runs have a frozen core, and on our test molecules r²SCAN's 2p shifts of Al, Si, P and S were on average 6 to 7% larger than all-electron PySCF's, by up to 0.6 eV, and some metals' were off by as large a share or more. A small shift whose initial- and final-state parts nearly cancel can be off by a larger one. A member with unlike atoms of an element gives the sort that its note names. Unless the quantity names an element, that atom can be of another element from one member to the next, as the one that binds comes first. Outside metals each face has its own zero, its vacuum level, so a change of binding energy between faces includes that of their potentials, and spectra wouldn't show it as it stands. Members can differ in their site and coverage, and their own records have the known errors."], "members": [{"member": "Ir(111), with a quarter layer of O in fcc hollows (2×2)", "note": "1s of C in C14H17Ru, bonded to 2 H and C, and to Ir of the surface; its sort is unchecked against measurements", "r²SCAN": 282.73, "RPBE": 282.85, "PBEsol": 282.95}, {"member": "Ru(0001), with a quarter layer of O in hcp hollows (2×2)", "note": "1s of C in C14H17Ru, bonded to 2 H and C, and to 2 Ru of the surface; its sort is unchecked against measurements", "r²SCAN": 283.49, "RPBE": 283.58, "PBEsol": 283.67}, {"member": "bare Ir(111)", "note": "1s of C in C14H17Ru, bonded to 2 H and C, and to Ir of the surface; its own record has a doubt; its sort is unchecked against measurements", "r²SCAN": 283.11, "RPBE": 283.2, "PBEsol": 283.26}, {"member": "bare Ru(0001)", "note": "1s of C in C14H17Ru, bonded to 2 H and C, and to 2 Ru of the surface; its sort is unchecked against measurements", "r²SCAN": 284.24, "RPBE": 284.29, "PBEsol": 284.38}], "agreement": {"margin": 0.1, "all methods": {"on_each_member's_sign": {"agree": 4, "disagree": 0}, "on_each_pair's_order": {"agree": 6, "disagree": 0}}, "RPBE against r²SCAN": {"on_each_member's_sign": {"agree": 4, "disagree": 0}, "on_each_pair's_order": {"agree": 6, "disagree": 0}, "mean_difference": 0.0875, "mean_absolute_difference_as_percent_of_the_mean_size": 0.0, "mean_absolute_difference_in_changes_between_members_as_percent_of_their_mean_size": 4.3}, "PBEsol against r²SCAN": {"on_each_member's_sign": {"agree": 4, "disagree": 0}, "on_each_pair's_order": {"agree": 6, "disagree": 0}, "mean_difference": 0.172, "mean_absolute_difference_as_percent_of_the_mean_size": 0.1, "mean_absolute_difference_in_changes_between_members_as_percent_of_their_mean_size": 5.5}}}, {"quantity": "shift from the substrate's own line, of a surface atom that the species has changed, in eV", "methods_and_checks": ["Plane-wave PAW DFT in VASP 6.6.1, as the difference of total energies with and without a core hole, corrected on a surface for the hole's periodic images. Each functional takes the same structure, which r²SCAN+rVV10 in our DFT code relaxed, mostly from a learned potential's proposal. Each element's binding energies are tied to one measured line, so the functionals' agreement on their size shows little, and it's their changes between members that test them. The runs have a frozen core, and on our test molecules r²SCAN's 2p shifts of Al, Si, P and S were on average 6 to 7% larger than all-electron PySCF's, by up to 0.6 eV, and some metals' were off by as large a share or more. A small shift whose initial- and final-state parts nearly cancel can be off by a larger one. A member with unlike atoms of an element gives the sort that its note names. Unless the quantity names an element, that atom can be of another element from one member to the next, as the one that binds comes first. Outside metals each face has its own zero, its vacuum level, so a change of binding energy between faces includes that of their potentials, and spectra wouldn't show it as it stands. Members can differ in their site and coverage, and their own records have the known errors."], "members": [{"member": "Ir(111), with a quarter layer of O in fcc hollows (2×2)", "note": "4f7/2 of surface Ir bonded to 9 Ir, and to C of the species; its sort is unchecked against measurements", "r²SCAN": -0.46, "RPBE": -0.45, "PBEsol": -0.41}, {"member": "Ru(0001), with a quarter layer of O in hcp hollows (2×2)", "note": "3d5/2 of surface Ru bonded to O and 9 Ru, and to C of the species; its sort is unchecked against measurements", "r²SCAN": 0.2, "RPBE": 0.19, "PBEsol": 0.18}, {"member": "bare Ir(111)", "note": "4f7/2 of surface Ir bonded to 9 Ir, and to C of the species; its own record has a doubt; its sort is unchecked against measurements", "r²SCAN": -0.35, "RPBE": -0.34, "PBEsol": -0.34}, {"member": "bare Ru(0001)", "note": "3d5/2 of surface Ru bonded to H and 9 Ru, and to C of the species; its sort is unchecked against measurements", "r²SCAN": -0.2, "RPBE": -0.18, "PBEsol": -0.18}], "agreement": {"margin": 0.1, "all methods": {"on_each_member's_sign": {"agree": 4, "disagree": 0}, "on_each_pair's_order": {"agree": 5, "disagree": 0, "too_close_to_tell": 1}}, "RPBE against r²SCAN": {"on_each_member's_sign": {"agree": 4, "disagree": 0}, "on_each_pair's_order": {"agree": 6, "disagree": 0}, "mean_difference": 0.0075, "mean_absolute_difference_as_percent_of_the_mean_size": 4.1, "mean_absolute_difference_in_changes_between_members_as_percent_of_their_mean_size": 4.2}, "PBEsol against r²SCAN": {"on_each_member's_sign": {"agree": 4, "disagree": 0}, "on_each_pair's_order": {"agree": 5, "disagree": 0, "too_close_to_tell": 1}, "mean_difference": 0.015, "mean_absolute_difference_as_percent_of_the_mean_size": 8.3, "mean_absolute_difference_in_changes_between_members_as_percent_of_their_mean_size": 10.3}}}]}